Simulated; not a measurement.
{"step": "HCOOH* → HCOO* + H*", "covered_by": "acac*, 3 in the cell, or 1.9 a nm²", "abbreviations": {"acac": "acetylacetonate, C5H7O2"}, "face": "Ir(111)", "about": "Part of a network of reactions for the thermal atomic layer deposition of Ir on itself. The slab was cut from the crystal at rev-vdW-DF2's lattice (a = 3.859 Å), and is 11.1 Å thick, with its lowest 67% of atoms held. In rev-vdW-DF2's tests of this slab with Cl, CO and an adatom, a finer k-mesh than the energies' moved an energy of adsorption by up to 0.02 eV (1.0%), a wider cell (where the site was the same) by 0.05 eV (2.3%), and more held layers by 0.06 eV (2.9%), where the percentages are of those energies' mean size.", "method": "Plane-wave PAW DFT in our DFT code. rev-vdW-DF2 made the structures and vibrations, from starts that learned potentials proposed, and r²SCAN+rVV10, optB88-vdW and RPBE are single points on those structures. optB88-vdW is close kin to rev-vdW-DF2, so their agreement shows little. RPBE has no dispersion, so it binds large fragments too weakly, to the slab and to each other. A star marks what is adsorbed. Energies are electronic, with no zero-point energy unless they say so. PET-MAD ran with D3 dispersion. The slab is Ir150, with its lowest 100 atoms held, in a cell of 1.61 nm² by 30 Å, with a dipole correction. Its k-mesh is 2×2 shifted for structures and 3×3 shifted for energies, which are extrapolated from a Gaussian smearing of 0.2 eV. Each energy had a search for lower electronic states. rev-vdW-DF2's also tested for a magnet, and the other methods have spin only where it found one. In a bond or a structure the slab's atoms are marked (s) and the layer's (l), and z is from the slab's highest atom under the layer alone. Atoms count as bonded within 1.22 times the sum of their covalent radii plus 0.1 Å, and hollows of different stacking aren't told apart. Wavenumbers are with the slab held still, so by the reduced mass the stretch of a bond to one of its atoms is too low, by up to about half where that atom is much the lighter. The layer is held still too, so the stretch of a heavy atom's bond to one of its light atoms can be several times too low. The layer's copies are spectators, and whatever the equation names is added to them. Every structure has that same count, which stay whole on the slab but are arranged anew, and its energy is taken against the layer alone, as its own search arranged it, which needn't be the lowest way. What is added can squeeze the spectators into the rest of a small cell, which can cost more than on a wide face at this coverage. Only a metal atom that is added, bare or in a complex, may bond to spectators, and not if one of its ligands is their like. Any other bond to one counts as another species, and so as another step. Whether such a layer would form, or last at a process's temperature, isn't tested here. Each reactant and product is at its lowest found, in a cell of its own with the whole layer.", "the_layer_alone_in_rev-vdW-DF2": {"copies_by_their_bonds": {"C to 1 Ir (×2); O to 1 Ir (×2)": 3}}, "search": "The learned potential PET-MAD began 18 scans and 40 guesses with the bonds half made, tried tops in 112 further arrangements of the spectators, and refined the lowest. DFT tried 3 of its lowest paths, and a lower one may exist. Moves between sites, of the spectators too, are taken to be faster than the step.", "known_errors": ["Against 15 barriers of small molecules on Ru, Rh, Ir and NiAl, derived from measurements (three are those of functionals that match molecular beams, one of them RPBE), the mean absolute error was 0.41 eV (46% of the mean size) in rev-vdW-DF2, 0.50 (55%) in r²SCAN+rVV10, 0.35 (39%) in optB88-vdW and 0.16 (18%) in RPBE. On average rev-vdW-DF2 put the 7 from the gas 0.56 eV (77%) too low, the 5 splittings on the surface 0.29 eV (31%) too low and the 3 recombinations 0.28 eV (22%) too high. In rev-vdW-DF2, 29 differences between them of over 0.2 eV (0.87 on average) were 58% off, and 86% had the right sign. So rev-vdW-DF2 missed our pass mark (0.2 eV and 25%, with differences under 50% off and 85% right in sign). RPBE met it. Trends between faces are barely tested. No measured case had a halogen, a precursor or a large ligand, or was on Mo or a silicide.", "That check is of clean faces. Among spectators only two values were checked, water's binding among O on Ru and CO's barrier to burning among O on Rh (with 0.44 of a layer, against the measured 0.5), and the mean absolute error was 0.18 eV (20% of the mean size) in rev-vdW-DF2, 0.33 (37%) in r²SCAN+rVV10, 0.18 (21%) in optB88-vdW and 0.27 (30%) in RPBE. These are too few for a pass.", "A lower arrangement may exist. A fragment that is no step's reactant has seldom had such a start.", "Of 161 random states and tops on covered faces, a search twice as long from another seed found one lower by over 0.1 eV for 29 (18%), by 1.12 eV at most, and only a higher one for 25. It found one for 1 of the 2 that had none.", "In 14 random cases with no spin in the narrower cells, VASP's r²SCAN+rVV10 gave the saddles' heights over their two ends within 0.008 eV of this program's on average (1.0% of their mean size), and 0.04 eV at worst."], "outcome": "The top is a saddle that was converged on DFT's forces, with a negative curvature along its mode. DFT relaxations from its two sides gave the structures before and after it. Those could stop at 0.05 eV/Å, so either may be a shelf and no true minimum.", "top_above_the_reactants_eV": {"covered": {"rev-vdW-DF2": 0.35, "r²SCAN+rVV10": 0.43, "optB88-vdW": 0.36, "RPBE": 0.21, "range": "0.22 eV, 65% of their mean size (0.08 eV without RPBE)"}, "clean": {"rev-vdW-DF2": 0.39, "r²SCAN+rVV10": 0.41, "optB88-vdW": 0.37, "RPBE": 0.43}}, "top_above_the_free_molecule_eV": {"covered": {"rev-vdW-DF2": -0.4, "r²SCAN+rVV10": -0.54, "optB88-vdW": -0.47, "RPBE": 0.27, "range": "0.81 eV, 193% of their mean size (0.14 eV without RPBE)", "signs": "differ, but only by RPBE's"}, "clean": {"rev-vdW-DF2": -0.35, "r²SCAN+rVV10": -0.55, "optB88-vdW": -0.38, "RPBE": 0.37}}, "top_above_the_products_eV": {"covered": {"rev-vdW-DF2": 1.03, "r²SCAN+rVV10": 1.26, "optB88-vdW": 1.01, "RPBE": 0.67, "range": "0.59 eV, 59% of their mean size (0.25 eV without RPBE)"}, "clean": {"rev-vdW-DF2": 1.01, "r²SCAN+rVV10": 1.2, "optB88-vdW": 1.0, "RPBE": 0.85}}, "reaction_energy_eV": {"covered": {"rev-vdW-DF2": -0.68, "r²SCAN+rVV10": -0.84, "optB88-vdW": -0.65, "RPBE": -0.46, "range": "0.38 eV, 58% of their mean size (0.19 eV without RPBE)", "signs": "agree"}, "clean": {"rev-vdW-DF2": -0.62, "r²SCAN+rVV10": -0.78, "optB88-vdW": -0.63, "RPBE": -0.43}}, "rise_of_the_top_from_the_clean_face_eV": {"rev-vdW-DF2": -0.05, "r²SCAN+rVV10": 0.01, "optB88-vdW": -0.09, "RPBE": -0.1, "range": "0.11 eV, of values near zero (0.10 eV without RPBE)", "signs": "too near zero to tell"}, "rates": {"about": "By transition-state theory, at kT/h over the highest in free energy of the top and the two sides, with no tunnelling, diffusion or count of equivalent paths. Where two fragments meet, a constant is per site, and is to be multiplied by both coverages. The adsorbate's atoms vibrate harmonically on a rigid slab, with imaginary modes and those under 50 cm⁻¹ raised to that, which understates the entropy of what is loosely bound. They leave out the layer's own vibrations and the entropy of its arrangements.", "°C": [200, 300, 400], "forward": {"rev-vdW-DF2_zero_point_change_to_the_top_eV": -0.16, "rev-vdW-DF2_prefactor_over_the_top_at_300_°C_per_s": "4.0e+12", "log10_rate_constant_per_s": {"rev-vdW-DF2": [10.5, 10.9, 11.2], "r²SCAN+rVV10": [9.7, 10.3, 10.7], "optB88-vdW": [10.5, 10.9, 11.2], "RPBE": [12.0, 12.2, 12.3], "range": [2.3, 1.9, 1.6], "range_without_RPBE": [0.8, 0.6, 0.5]}}, "backward": {"rev-vdW-DF2_zero_point_change_to_the_top_eV": -0.09, "rev-vdW-DF2_prefactor_over_the_top_at_300_°C_per_s": "3.6e+13", "log10_rate_constant_per_s": {"rev-vdW-DF2": [3.5, 5.3, 6.6], "r²SCAN+rVV10": [1.0, 3.2, 4.8], "optB88-vdW": [3.7, 5.5, 6.7], "RPBE": [7.3, 8.5, 9.3], "range": [6.3, 5.3, 4.5], "range_without_RPBE": [2.7, 2.3, 1.9]}}, "from_the_gas": {"about": "Of an ideal gas that is trapped at every collision, and then either leaves or takes this step, on 15 sites a nm². It assumes a free way to where the path begins, which may be a ready hole in the layer, so the real chance may be orders of magnitude lower.", "collisions_per_site_and_s_at_10_Pa": [12000.0, 11000.0, 10000.0], "log10_chance_per_collision_if_the_way_in_is_free": {"rev-vdW-DF2": [0.0, -0.1, -0.3], "r²SCAN+rVV10": [0.0, 0.0, 0.0], "optB88-vdW": [0.0, 0.0, -0.1], "RPBE": [-5.6, -5.2, -4.9], "range": [5.6, 5.2, 4.9], "range_without_RPBE": [0.0, 0.1, 0.3]}}}, "in_rev-vdW-DF2": {"apart": {"HCOOH*": "O to 1 Ir", "H*": "H to 1 Ir", "HCOO*": "O to 1 Ir (×2)"}, "along_the_path": {"before": {"eV_against_the_top_on_the_structures_mesh": -0.17, "parting_O4–H5_Å": 1.04, "bonded": "O to 1 Ir"}, "top": {"eV_against_the_top_on_the_structures_mesh": 0.0, "parting_O4–H5_Å": 1.44, "bonded": "O to 1 Ir; H to 1 Ir"}, "after": {"eV_against_the_top_on_the_structures_mesh": -0.82, "parting_O4–H5_Å": 2.83, "bonded": "O to 1 Ir (×2); H to 1 Ir"}}, "at_the_top": {"bonds_to_the_slab_Å": {"O1–Ir(s)": [2.11], "H5–Ir(s)": [1.71]}, "own_bonds_Å": {"O1–C2": 1.27, "C2–H3": 1.11, "C2–O4": 1.26}, "bader_charge_e": -0.32, "bader_charges_e": {"O1": -1.09, "C2": 1.59, "H3": 0.06, "O4": -1.1, "H5": 0.22}, "work_function_eV": {"the_layer_alone": 4.07, "with_it": 4.09}, "wavenumbers_cm-1": "323i 40 92 105 288 297 532 613 779 934 965 1286 1337 1606 2883", "to_the_nearest_spectators_Å": ["O4–H(l) 2.73", "O4–H(l) 3.44", "O4–H(l) 3.91"], "structure_Å": "O1 0.00 0.00 2.11; C2 0.45 -0.75 3.03; H3 0.19 -0.38 4.05; O4 1.12 -1.81 2.97; H5 1.33 -2.20 1.60; Ir(s) 0.11 -0.14 0.00; Ir(s) 1.48 -2.50 -0.07; H(l) 3.37 -3.15 3.75; H(l) -1.44 -4.10 2.91; H(l) 4.62 -0.08 3.08"}}, "notes": ["Some of the clean face's values are from a cell of another width."], "doubts": ["The barrier to getting through the layer from the gas has no estimate here, and may be what limits this step."], "run_times": ["a search for a fragment's layers with the learned potential PET-MAD (276 atoms): 7,503 s on 16 vCPUs (AMD EPYC).", "anneals by molecular dynamics, and relaxations with a learned potential, and not DFT (192 atoms): 112 s on one shared H100.", "relaxations with a learned potential, and not DFT (192 atoms): 3 s on one shared H100.", "rev-vdW-DF2 relaxation of a slab in our DFT code, 4 runs (192 atoms): 478 to 902 s each on 16 vCPUs (AMD EPYC).", "a run of our DFT code that needed more memory, 3 runs (192 to 197 atoms): 279 to 340 s each on 16 vCPUs (AMD EPYC).", "rev-vdW-DF2 single point on a slab in our DFT code, with a search for lower electronic states, 3 runs (192 to 197 atoms): 724 to 841 s each on 32 vCPUs (AMD EPYC).", "a search for a fragment's poses with the learned potential PET-MAD (155 atoms): 1,364 s on 16 vCPUs (AMD EPYC).", "a search for a step's saddles with the learned potential PET-MAD, 2 runs (155 to 197 atoms): 3,084 to 4,672 s each on 16 vCPUs (AMD EPYC, Intel Xeon).", "a search for a fragment's poses among spectators with the learned potential PET-MAD (197 atoms): 1,527 s on 16 vCPUs (AMD EPYC).", "rev-vdW-DF2 search for a saddle and its ends in our DFT code, with the learned potential PET-MAD choosing the steps (197 atoms): 6,489 s on 16 vCPUs (Intel Xeon).", "r²SCAN+rVV10 single point on a slab in our DFT code, with a search for lower electronic states, 2 runs (192 to 197 atoms): 957 to 1,492 s each on 16 vCPUs (AMD EPYC, Intel Xeon).", "optB88-vdW single point on a slab in our DFT code, with a search for lower electronic states, 2 runs (192 to 197 atoms): 285 to 366 s each on 16 vCPUs (AMD EPYC).", "RPBE single point on a slab in our DFT code, with a search for lower electronic states, 2 runs (192 to 197 atoms): 233 to 283 s each on 16 vCPUs (AMD EPYC).", "rev-vdW-DF2 single point on a slab in our DFT code, with a search for lower electronic states (192 atoms): 160 s on 16 vCPUs (AMD EPYC).", "rev-vdW-DF2 force constants of an adsorbate by finite differences in our DFT code (197 atoms): 1,939 s on 16 vCPUs (AMD EPYC)."]}